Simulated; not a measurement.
{"material": "amorphous Sc₂O₃", "defect": "Sn in place of Sc", "method": "These results are calculated by density functional theory, in the hybrid HSE06 unless a key names another functional. The film is modelled by 6 periodic cells, with no surface, which were chosen from 11 for a low energy and a wide gap. First the learned potential PET-MAD-S 1.6 quenched them from the melt at about 300 K/ps, with springs to keep hot anions from pairing. r²SCAN then aged each by keeping whichever of over 100 local disturbances lowered it, and r²SCAN+rVV10 relaxed it to zero stress. Plain r²SCAN then relaxed its atoms once more. Each site is a random Sc atom of a cell. The film only relaxes about the defect, and isn't melted or annealed with it, so an impurity that was there during growth may be bonded otherwise. Our plane-wave PAW DFT code relaxed each charge at fixed volume and spin, first in r²SCAN (500 eV) from distorted starts and from the neighbouring charges' structures, and then in HSE06 (450 eV) from the best of those, at Γ. Spin–orbit coupling and zero-point motion are left out. Charged cells have Kumagai and Oba's correction, and vertical levels that of Gake et al., both in our own code, with the film's dielectric constants from perturbation theory in r²SCAN, at Γ in one to three of its cells.", "known_error": "In our tests, mostly on vacancies, H and main-group guests in oxides and nitrides, a site's thermodynamic level in HSE06 moved by 0.05 eV in VASP at the same structures (root mean square), by 0.2 in a cell four times as large, and by 0.2 with 60% more starts, which moved a mean of six sites by 0.1. Most hardly moved, and a few by 1 eV or more. Those starts moved HSE06's vertical levels by 0.4 eV, and formation energies in both HSE06 and r²SCAN by 0.2, apart from two sites in Si₃N₄. Where we compared them, HSE06's gaps of such cells lay from about 1.5 eV under measured ones (SiO₂ and AlN) to about 1 over (Nb₂O₅), so whether a level near an edge is in a real film's gap isn't settled.", "check_against_measurements": "In HSE06, eleven vertical levels in amorphous oxides were 0.9 eV from measured absorption, photoemission and detrapping energies (root mean square), which misses our bar of 0.6, though an absorption also has the attraction that these leave out. The error in a change was 1.2 eV, against 2.1 for predicting none. HSE06's thermodynamic levels in two silicate glasses failed against redox potentials in melts: under 80% of pairs were in order, and changes were worse than predicting none. A melt compensates each charge and these cells don't, and the errors follow the defect's charge, by about 1 eV for each unit.", "definitions": "A level is the Fermi level at which two relaxed charges are equal in energy, whatever barrier lies between them. A vertical level keeps the atoms of its first charge, and has no attraction between electron and hole. Each method's edges are its own highest filled and lowest empty levels of the same cell with nothing added. They can be tail states, and they and the film's own traps can lie on the miscoordinated atoms that a fast quench leaves. U is the level at which a charge gains an electron less that at which it loses one. It is given only at sites where every carrier is on or beside the defect, and the spin on the Sn changes in both steps with no bond between anions made or broken, so its mean needn't be the difference of the mean levels. A carrier counts as spread if under about half of it lies in a sphere of 15 atoms' volume. So small a cell can't hold a shallow, hydrogen-like state. A state with no unpaired electron is spin-restricted. Each method has its own state of each charge, which is the lowest that it found, except that one with a spread carrier has to be 0.7 eV lower to count, and one with a carrier trapped elsewhere 0.5 eV. Charges that weren't tried can be lower, as the film itself can trap further carriers. A bond is any contact within 0.45 Å of the covalent radii's sum that no third atom bridges at over 80°. Formation energies have the Fermi level at the method's own valence edge, and exchange atoms with grey Sn and hcp Sc. They leave out what the glass itself gained, where undoing the defect shows a gain. If the Sn held all the change, its formal valence would be the charge plus 3. An atom's spin or share is that in its Voronoi cell.", "charges_tried": ["+1", "0", "−1"], "site": "6 of 6", "place_angstrom": [10.61, 6.81, 7.54], "bonds_of_the_Sc_that_was_there_in_r2scan": "O at 1.99, O at 2.03, O at 2.04, O at 2.12, O at 2.26, O at 2.30 Å", "the_host_cells_atoms_by_number_of_bonds_in_r2scan": {"O": {"3": 11, "4": 47, "5": 5}, "Sc": {"5": 11, "6": 26, "7": 5}}, "structure_before_relaxing_made_from_the_r2scan_host": {"lattice_angstrom": [[10.749, 0.004, 0.119], [0.006, 10.828, -0.389], [0.119, -0.389, 11.073]], "positions_angstrom": {"O1": [7.87, 3.09, 1.65], "O2": [8.05, 6.37, 4.39], "O3": [10.41, 5.9, 5.78], "O4": [9.61, 8.1, 2.52], "O5": [0.47, 0.42, 10.65], "O6": [5.82, 0.09, 9.94], "O7": [10.68, 8.54, 6.09], "O8": [8.49, 8.98, 4.66], "O9": [9.65, 0.44, 4.93], "O10": [7.33, 9.63, 2.13], "O11": [8.49, 6.71, 7.61], "O12": [3.04, 10.02, 10.82], "O13": [5.06, 10.69, 5.31], "O14": [1.41, 7.15, 3.74], "O15": [2.46, 1.36, 5.03], "O16": [10.0, 0.78, 2.23], "O17": [8.26, 1.19, 7.16], "O18": [8.86, 2.32, 9.85], "O19": [8.72, 3.81, 4.57], "O20": [0.76, 10.02, 3.03], "O21": [8.19, 4.95, 10.36], "O22": [0.47, 8.38, 8.57], "O23": [3.87, 9.91, 2.3], "O24": [2.87, 8.77, 5.28], "O25": [8.31, 9.67, 8.05], "O26": [4.74, 6.94, 1.35], "O27": [3.66, 5.22, 3.93], "O28": [5.63, 8.47, 4.0], "O29": [10.45, 9.1, -0.01], "O30": [10.24, 5.45, 3.1], "O31": [7.9, 7.93, 10.43], "O32": [3.59, 4.81, 8.78], "O33": [10.65, 6.36, 0.24], "O34": [5.71, 0.81, 1.76], "O35": [0.77, 2.86, 8.81], "O36": [5.37, 4.53, 0.22], "O37": [4.52, 6.53, 6.08], "O38": [5.31, 8.5, 7.76], "O39": [2.96, -0.4, 8.24], "O40": [6.33, 2.83, 9.13], "O41": [6.06, 6.21, 9.04], "O42": [3.1, 2.01, 10.81], "O43": [4.62, 3.0, 5.43], "O44": [2.4, 5.02, 1.35], "O45": [8.42, 0.02, 10.83], "O46": [0.68, 5.55, 8.78], "O47": [0.11, 0.12, 7.93], "O48": [1.96, 4.44, 5.77], "O49": [3.23, 2.32, 8.07], "O50": [1.15, 3.18, 3.33], "O51": [1.83, 8.14, 1.21], "O52": [6.68, 4.62, 6.57], "O53": [9.13, 4.09, 7.77], "O54": [2.13, 7.05, 7.15], "O55": [10.56, 2.51, 5.88], "O56": [5.52, 8.52, 10.67], "O57": [10.68, 3.56, 0.59], "O58": [6.91, 1.3, 4.12], "O59": [7.58, 6.55, 1.63], "O60": [3.23, 7.63, 9.7], "O61": [6.18, 4.54, 3.26], "O62": [4.07, 2.88, 2.43], "O63": [1.91, 1.2, 2.07], "Sc64": [10.06, 7.41, 4.41], "Sc65": [0.09, 4.18, 4.66], "Sc66": [9.51, 1.89, 0.65], "Sc67": [7.46, 0.83, 9.07], "Sc68": [2.32, 8.95, 3.33], "Sc69": [8.28, 4.92, 2.87], "Sc70": [6.18, 2.53, 2.78], "Sc71": [9.14, 7.6, 0.65], "Sc72": [4.33, 9.62, 9.21], "Sc73": [4.37, 3.19, 9.66], "Sc74": [5.67, 10.42, 3.31], "Sc75": [9.24, 10.09, 2.96], "Sc76": [8.39, 1.95, 5.29], "Sc77": [3.9, 1.34, 6.37], "Sc78": [4.17, 6.64, 8.16], "Sc79": [3.02, 3.25, 4.24], "Sc80": [0.97, 10.42, 0.84], "Sc81": [5.35, 4.88, 5.12], "Sc82": [6.25, 6.8, 0.02], "Sc83": [10.0, 2.2, 7.77], "Sc84": [7.33, 7.86, 3.26], "Sc85": [7.17, 3.7, -0.13], "Sc86": [10.22, 4.27, 10.02], "Sc87": [0.98, 6.3, 1.9], "Sc88": [4.82, 8.74, 5.77], "Sc89": [7.22, 7.95, 8.52], "Sc90": [1.62, 9.13, 6.96], "Sc91": [6.76, 10.26, 0.19], "Sc92": [7.28, 4.61, 8.44], "Sc93": [1.68, 3.15, 1.28], "Sc94": [10.01, 9.87, 9.41], "Sc95": [1.87, 1.11, 9.23], "Sc96": [1.27, 7.26, 10.09], "Sc97": [8.44, 5.31, 6.04], "Sc98": [4.36, 5.07, 1.99], "Sc99": [3.74, 8.54, 0.66], "Sc100": [0.73, 1.2, 3.98], "Sc101": [2.01, 4.13, 7.79], "Sc102": [3.73, 1.02, 1.32], "Sc103": [9.27, 10.05, 6.22], "Sc104": [2.6, 6.42, 5.29], "Sn105": [10.61, 6.81, 7.54]}}, "gap_in_hse06_ev": 5.51, "gap_in_r2scan_ev": 4.24, "levels": [{"charges": "+1/0", "above_valence_edge_in_hse06_ev": 4.28, "below_conduction_edge_in_hse06_ev": 1.23, "above_valence_edge_in_r2scan_ev": 3.43}, {"charges": "0/−1", "above_valence_edge_in_hse06_ev": 2.89, "below_conduction_edge_in_hse06_ev": 2.62, "above_valence_edge_in_r2scan_ev": 2.14}, {"charges": "+1/−1", "above_valence_edge_in_hse06_ev": 3.58, "below_conduction_edge_in_hse06_ev": 1.92, "above_valence_edge_in_r2scan_ev": 2.79}], "vertical_levels": [{"from_charge": "0", "to_charge": "+1", "above_valence_edge_in_hse06_ev": 2.12, "below_conduction_edge_in_hse06_ev": 3.39}, {"from_charge": "0", "to_charge": "−1", "above_valence_edge_in_hse06_ev": 4.5, "below_conduction_edge_in_hse06_ev": 1.01}, {"from_charge": "−1", "to_charge": "0", "above_valence_edge_in_hse06_ev": 1.28, "below_conduction_edge_in_hse06_ev": 4.23}], "u_by_charge_in_hse06_ev": {"0": -1.39}, "states_in_hse06": [{"charge": "+1", "unpaired_electrons": 0, "lowest_of_the_charges_tried_at_fermi_levels": "below 3.58 eV", "formation_energy_in_r2scan_ev": 3.45, "correction_included_in_hse06_ev": 0.15, "bonds_of_the_added_Sn": "O at 1.99, O at 2.01, O at 2.01, O at 2.06, O at 2.12, O at 2.17 Å", "unpaired_electrons_tried_in_either_method": [0], "starts": {"HSE06": 1, "r²SCAN": 7}, "largest_force_ev_per_angstrom": 0.038, "relaxed_positions_of_atoms_that_moved_over_0.15_angstrom": {"O52": [6.63, 4.77, 6.6]}}, {"charge": "0", "unpaired_electrons": 1, "carriers": "on or beside the defect", "formation_energy_in_r2scan_ev": 6.88, "bonds_of_the_added_Sn": "O at 2.04, O at 2.09, O at 2.14, O at 2.17, O at 2.33 Å", "atoms_with_most_spin": [{"atom": "Sn105", "spin": 0.42}, {"atom": "O46", "spin": 0.12, "from_the_added_atom_angstrom": 2.1, "bonds": "Sn at 2.09, Sc at 2.10, Sc at 2.16, Sc at 2.31 Å"}, {"atom": "O11", "spin": 0.12, "from_the_added_atom_angstrom": 2.7, "bonds": "Sc at 1.95, Sc at 2.02, Sc at 2.21 Å"}, {"atom": "O22", "spin": 0.12, "from_the_added_atom_angstrom": 2.2, "bonds": "Sc at 2.06, Sc at 2.06, Sc at 2.06, Sn at 2.17 Å"}], "unpaired_electrons_tried_in_either_method": [1], "starts": {"HSE06": 1, "r²SCAN": 12}, "largest_force_ev_per_angstrom": 0.018, "relaxed_positions_of_atoms_that_moved_over_0.15_angstrom": {"O11": [8.07, 6.6, 7.51], "O22": [0.7, 8.52, 8.61], "O46": [0.86, 5.49, 8.84], "O52": [6.75, 4.37, 6.51]}}, {"charge": "−1", "unpaired_electrons": 0, "carriers": "on or beside the defect", "lowest_of_the_charges_tried_at_fermi_levels": "above 3.58 eV", "formation_energy_in_r2scan_ev": 9.02, "correction_included_in_hse06_ev": 0.02, "bonds_of_the_added_Sn": "O at 2.08, O at 2.21, O at 2.23, O at 2.34 Å", "unpaired_electrons_tried_in_either_method": [0, 2], "starts": {"HSE06": 2, "r²SCAN": 30}, "largest_force_ev_per_angstrom": 0.02, "relaxed_positions_of_atoms_that_moved_over_0.15_angstrom": {"O3": [10.29, 5.99, 5.9], "O7": [10.83, 8.8, 5.94], "O9": [9.6, 0.58, 4.9], "O11": [7.83, 6.57, 7.34], "O19": [8.77, 3.82, 4.42], "O22": [0.96, 8.79, 8.7], "O24": [3.02, 8.63, 5.19], "O32": [3.71, 4.72, 8.71], "O36": [5.33, 4.34, 0.31], "O37": [4.69, 6.39, 6.09], "O39": [3.02, -0.35, 8.09], "O43": [4.48, 2.92, 5.57], "O46": [0.94, 5.45, 8.88], "O47": [0.0, 0.32, 7.97], "O52": [6.89, 4.1, 6.44], "O53": [9.29, 4.46, 8.0], "O54": [2.37, 7.04, 7.17], "O55": [10.39, 2.73, 6.01], "Sc76": [8.28, 2.08, 5.33], "Sc77": [3.77, 1.18, 6.44], "Sc81": [5.37, 4.67, 5.19], "Sc90": [1.75, 8.98, 6.91], "Sc97": [8.35, 5.3, 5.86], "Sn105": [10.11, 6.53, 7.9]}}]}